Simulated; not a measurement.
{"material": "amorphous Dy₀.₈Al₀.₂O₁.₅ on GaN", "family": "amorphous insulators on GaN and silicon carbide", "design": {"channel": "GaN", "host": "Dy", "guest": "Al", "share": 0.2, "nitrogen": 0}, "what": "one cell of amorphous Dy₀.₈Al₀.₂O₁.₅", "formula": "Al8Dy32O60", "method": "Quenched from the melt with the learned potential PET-MAD, which also gave the vibrations, and relaxed with its cell in r²SCAN (our DFT code). The gap with vibrations is from one snapshot, so its difference from the gap at rest is noisy. A gap is at Γ. It passes over one filled level for every 20 anions, and up to as many empty ones that are spread over fewer than ten atoms. The optical permittivity is from r²SCAN in VASP.", "check_against_measurements": {"summary": "Barriers for holes were compared with 18 photoemission values from three groups, mostly of simple oxides on GaN. A change of insulator within one group's values was 0.63 eV off, against 1.03 eV for predicting no change, but among the metal oxides alone it was hardly better than predicting no change. Barriers for electrons failed the same check (1.6 eV off, no better than no change), and oxynitrides, the interface's own dipole and the other properties are unchecked.", "properties": {"barrier for holes": {"bar": "missed, with an error in a change of 0.63 eV, where 0.5 was allowed and predicting no change gives 1.03", "least_change_taken_as_resolved": "0.65 eV"}}, "failed": {"barrier for electrons": "an error in a change of 1.63 eV, against a bar of 0.50 and 1.60 for predicting no change"}}, "known_limit": "Against 12 measured cases on GaN and SiC, ten of this method's conduction edges were within about 0.8 eV, as often high as low. MgO's was about 3 eV too low, and that of an oxide of Al and Ti 1.5 eV too high. So a change in the barrier for electrons between insulators was no better than predicting none. Where our DFT code holds a lanthanide's 4f shell in the core, it uses pslibrary's PAW files with an added f projector. That projector was set by agreement with VASP, so a repeat in VASP isn't wholly independent.", "caveats": ["The learned potential treated Dy as Y. DFT has Dy with its 4f shell in the core, so the edges leave out any 4f levels.", "By our own rule, a cell is partly crystallised if its cations' strongest Bragg peak is over half a perfect crystal's. Glassy ones have 0.15 to 0.4 of it, and some lie between.", "The hybrid's gaps of these glasses can miss those of real films by about 2 eV either way. Silica's is 9.9 eV against a measured 8.9 (Afanas'ev and Stesmans, 2000), and MgO's barriers on GaN are 2.3 eV for holes and 0.1 for electrons, against a measured 1.2 and 2.8 (Supardan and colleagues, 2019)."], "quench_ps": 14.1, "partly_crystallised": false, "density_g_cm3": 7.466, "optical_permittivity_zz": 3.62, "gap_ev": {"r2scan": 4.144, "hse06": 5.139, "dielectric_dependent_pbe0": 6.11, "dielectric_dependent_pbe0_with_vibrations": 5.593}, "cations": {"Al": {"anions_around": 4.25, "median_bond_angstrom": 1.77}, "Dy": {"anions_around": 6.25, "median_bond_angstrom": 2.291}}, "largest_force_left_ev_angstrom": 0.022, "structure_from_learned_potential": {"lattice_angstrom": [[11.277, 0.0, 0.0], [0.0, 11.277, 0.0], [0.0, 0.0, 11.277]], "sites_fractional": [["O", 0.4378, 0.6176, 0.1727], ["Dy", 0.5057, 0.2049, 0.6382], ["Dy", 0.0059, 0.8904, 0.7813], ["O", 0.9915, 0.7156, 0.6804], ["Al", 0.5059, 0.703, 0.2816], ["O", 0.1988, 0.8035, 0.7401], ["Dy", 0.0267, 0.4215, 0.3387], ["Al", 0.6959, 0.522, 0.3183], ["O", 0.0712, 0.5971, 0.2421], ["Dy", 0.6686, 0.5608, 0.7554], ["Dy", 0.0616, 0.9259, 0.3492], ["O", 0.6715, 0.5073, 0.1673], ["O", 0.7202, 0.7372, 0.6374], ["O", 0.451, 0.216, 0.8338], ["O", 0.3142, 0.5075, 0.3707], ["Dy", 0.2264, 0.6809, 0.3792], ["O", 0.2319, 0.5022, 0.047], ["O", 0.8979, 0.2933, 0.4184], ["Dy", 0.7075, 0.8608, 0.8007], ["O", 0.5337, 0.0403, 0.2576], ["O", 0.64, 0.4063, 0.4101], ["Dy", 0.1585, 0.6754, 0.0699], ["O", 0.5369, 0.4667, 0.9155], ["O", 0.3216, 0.7408, 0.9458], ["O", 0.6751, 0.2465, 0.9425], ["O", 0.3875, 0.3454, 0.5751], ["O", 0.1428, 0.8063, 0.5034], ["O", 0.8628, 0.7889, 0.8986], ["O", 0.9304, 0.7797, 0.3687], ["Dy", 0.2515, 0.1976, 0.3255], ["Dy", 0.9945, 0.4725, 0.7764], ["Dy", 0.3738, 0.6695, 0.7582], ["O", 0.6453, 0.1807, 0.5016], ["O", 0.0993, 0.8468, 0.9717], ["O", 0.9325, 0.3393, 0.1692], ["O", 0.0713, 0.5644, 0.501], ["Dy", 0.2239, 0.1832, 0.7854], ["O", 0.7629, 0.5611, 0.9434], ["Dy", 0.4531, 0.0006, 0.8223], ["Dy", 0.5828, 0.2261, 0.3255], ["O", 0.0107, 0.5687, 0.9586], ["O", 0.6136, 0.0253, 0.709], ["O", 0.6614, 0.9048, 0.435], ["Dy", 0.3857, 0.9184, 0.179], ["Al", 0.931, 0.6678, 0.2633], ["O", 0.1056, 0.3153, 0.697], ["Dy", 0.2517, 0.9433, 0.5944], ["Dy", 0.8825, 0.6701, 0.5355], ["Al", 0.5625, 0.3231, 0.8611], ["O", 0.4122, 0.7848, 0.3748], ["Dy", 0.4695, 0.4916, 0.4858], ["Dy", 0.8811, 0.9185, 0.0575], ["O", 0.4159, 0.2898, 0.2817], ["Dy", 0.5508, 0.7786, 0.5406], ["O", 0.2617, 0.0002, 0.8837], ["O", 0.9204, 0.0489, 0.4301], ["Dy", 0.1387, 0.0558, 0.0401], ["Dy", 0.5753, 0.6202, 0.0272], ["O", 0.1082, 0.0463, 0.6872], ["O", 0.5187, 0.5976, 0.6377], ["O", 0.1677, 0.5556, 0.7349], ["O", 0.2943, 0.6359, 0.5727], ["Dy", 0.769, 0.3389, 0.5571], ["Dy", 0.8389, 0.1525, 0.84], ["O", 0.1702, 0.3354, 0.2161], ["O", 0.8486, 0.9617, 0.711], ["Al", 0.1399, 0.6824, 0.6293], ["O", 0.4283, 0.8453, 0.681], ["Dy", 0.7612, 0.029, 0.5553], ["Al", 0.8826, 0.6548, 0.9768], ["Dy", 0.0831, 0.3765, 0.0416], ["Al", 0.2306, 0.8485, 0.8878], ["Dy", 0.3404, 0.4442, 0.1897], ["Dy", 0.0313, 0.1727, 0.549], ["O", 0.6259, 0.3533, 0.715], ["O", 0.5978, 0.6305, 0.3845], ["O", 0.8361, 0.5014, 0.6516], ["O", 0.7594, 0.9941, 0.1977], ["Dy", 0.2105, 0.4365, 0.5768], ["O", 0.8564, 0.1959, 0.6501], ["O", 0.5785, 0.715, 0.8566], ["Dy", 0.8789, 0.1619, 0.2649], ["O", 0.7097, 0.2337, 0.1855], ["O", 0.9712, 0.0422, 0.9268], ["O", 0.1391, 0.3042, 0.4511], ["O", 0.1784, 0.0541, 0.4442], ["Al", 0.6455, 0.9282, 0.2828], ["O", 0.002, 0.0284, 0.183], ["O", 0.5856, 0.8074, 0.1986], ["O", 0.1682, 0.2261, 0.9627], ["O", 0.4765, 0.981, 0.0145], ["Dy", 0.6248, 0.0892, 0.0674], ["O", 0.7367, 0.9986, 0.9459], ["O", 0.9177, 0.334, 0.9069], ["Dy", 0.7779, 0.3796, 0.0538], ["O", 0.2641, 0.0604, 0.1891], ["O", 0.8905, 0.7188, 0.1216], ["O", 0.8463, 0.5579, 0.3454], ["O", 0.3556, 0.0898, 0.6638], ["O", 0.2071, 0.8075, 0.222]]}, "structure_after_r2scan": {"lattice_angstrom": [[11.566, -0.035, 0.403], [-0.035, 11.098, -0.182], [0.403, -0.182, 11.065]], "sites_fractional": [["O", 0.4379, 0.6223, 0.1858], ["Dy", 0.4983, 0.2271, 0.6457], ["Dy", 0.0041, 0.8887, 0.777], ["O", 0.991, 0.7002, 0.6907], ["Al", 0.5015, 0.716, 0.293], ["O", 0.189, 0.8024, 0.7325], ["Dy", 0.0325, 0.416, 0.3327], ["Al", 0.6938, 0.533, 0.3339], ["O", 0.0621, 0.5919, 0.2339], ["Dy", 0.6684, 0.5687, 0.7521], ["Dy", 0.0675, 0.9242, 0.3419], ["O", 0.6862, 0.5173, 0.1796], ["O", 0.7255, 0.7308, 0.6425], ["O", 0.4795, 0.2003, 0.8441], ["O", 0.3079, 0.493, 0.3596], ["Dy", 0.2269, 0.673, 0.3658], ["O", 0.2358, 0.51, 0.0387], ["O", 0.901, 0.2938, 0.4208], ["Dy", 0.7122, 0.8612, 0.8176], ["O", 0.5298, 0.041, 0.2585], ["O", 0.6332, 0.4144, 0.4233], ["Dy", 0.1515, 0.6804, 0.0639], ["O", 0.5211, 0.4419, 0.9824], ["O", 0.3074, 0.7491, 0.9374], ["O", 0.689, 0.2503, 0.9479], ["O", 0.3847, 0.3531, 0.5743], ["O", 0.1407, 0.7989, 0.502], ["O", 0.865, 0.7883, 0.9035], ["O", 0.9378, 0.7799, 0.3752], ["Dy", 0.2597, 0.2009, 0.3101], ["Dy", 0.9885, 0.4761, 0.7725], ["Dy", 0.3507, 0.6602, 0.7517], ["O", 0.6431, 0.181, 0.511], ["O", 0.0911, 0.8536, 0.9726], ["O", 0.9385, 0.3332, 0.1697], ["O", 0.0757, 0.56, 0.4974], ["Dy", 0.2073, 0.1763, 0.7678], ["O", 0.7678, 0.5545, 0.9419], ["Dy", 0.448, 0.9975, 0.8179], ["Dy", 0.5773, 0.2323, 0.3333], ["O", 0.0095, 0.5702, 0.9589], ["O", 0.6098, 0.9668, 0.6936], ["O", 0.6591, 0.9079, 0.4327], ["Dy", 0.3854, 0.9126, 0.1713], ["Al", 0.9269, 0.6664, 0.266], ["O", 0.0956, 0.312, 0.6873], ["Dy", 0.2598, 0.9355, 0.577], ["Dy", 0.8899, 0.6683, 0.5402], ["Al", 0.5709, 0.3214, 0.8844], ["O", 0.3962, 0.8024, 0.375], ["Dy", 0.4551, 0.5107, 0.4826], ["Dy", 0.8881, 0.9228, 0.0591], ["O", 0.426, 0.2866, 0.2572], ["Dy", 0.5638, 0.7954, 0.5682], ["O", 0.2584, 0.0046, 0.8772], ["O", 0.9212, 0.0468, 0.4291], ["Dy", 0.1396, 0.0673, 0.0384], ["Dy", 0.5899, 0.619, 0.0465], ["O", 0.1075, 0.04, 0.6757], ["O", 0.5128, 0.6028, 0.6478], ["O", 0.1677, 0.5527, 0.7299], ["O", 0.2951, 0.6298, 0.5596], ["Dy", 0.7664, 0.3392, 0.5584], ["Dy", 0.8516, 0.1572, 0.8435], ["O", 0.1771, 0.3288, 0.1995], ["O", 0.8521, 0.9601, 0.7091], ["Al", 0.1368, 0.6784, 0.6235], ["O", 0.4072, 0.8404, 0.685], ["Dy", 0.7612, 0.0256, 0.5577], ["Al", 0.881, 0.654, 0.98], ["Dy", 0.0868, 0.3852, 0.0357], ["Al", 0.2201, 0.8536, 0.8795], ["Dy", 0.3566, 0.4405, 0.1573], ["Dy", 0.0274, 0.1685, 0.5431], ["O", 0.6189, 0.368, 0.7337], ["O", 0.5882, 0.6444, 0.3934], ["O", 0.837, 0.4993, 0.6514], ["O", 0.7571, 1.0, 0.1989], ["Dy", 0.2067, 0.43, 0.5629], ["O", 0.8476, 0.1958, 0.6505], ["O", 0.5934, 0.7109, 0.8753], ["Dy", 0.8751, 0.1605, 0.2685], ["O", 0.7114, 0.2377, 0.195], ["O", 0.9797, 0.0484, 0.9236], ["O", 0.1352, 0.297, 0.4394], ["O", 0.1839, 0.0506, 0.4342], ["Al", 0.6405, 0.9318, 0.2817], ["O", 0.0032, 0.0288, 0.1841], ["O", 0.5878, 0.806, 0.1957], ["O", 0.1715, 0.2341, 0.9501], ["O", 0.4888, 0.9726, 0.0059], ["Dy", 0.624, 0.0934, 0.0683], ["O", 0.7507, 0.0073, 0.9503], ["O", 0.9259, 0.3358, 0.9081], ["Dy", 0.7869, 0.3803, 0.0636], ["O", 0.2669, 0.0557, 0.174], ["O", 0.8864, 0.7214, 0.1281], ["O", 0.8411, 0.5617, 0.3584], ["O", 0.3595, 0.0943, 0.6583], ["O", 0.2051, 0.8049, 0.2176]]}, "run_times": ["r²SCAN and HSE06 on the channel's crystal in our DFT code (4 atoms): 11 s on 16 vCPUs (Intel Xeon).", "melt, quench and vibrations of the glass with PET-MAD, 6 runs (100 atoms): 2,158 to 2,478 s each on 4 vCPUs (AMD EPYC).", "r²SCAN relaxation of the glass in our DFT code, 6 runs (100 atoms): 211 to 619 s each on 16 vCPUs (AMD EPYC).", "levels of the glass in our DFT code, once with HSE06 and twice with dielectric-dependent PBE0, 6 runs (100 atoms): 226 to 355 s each on 16 vCPUs (AMD EPYC, Intel Xeon).", "melt and quench of the insulator on the channel with PET-MAD, 10 runs (287 atoms): 733 to 1,609 s each on 16 vCPUs (AMD EPYC, Intel Xeon).", "r²SCAN relaxation of the stack in our DFT code, 10 runs (377 atoms): 298 to 731 s each on 16 vCPUs (AMD EPYC, Intel Xeon)."]}